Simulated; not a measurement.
{"formula": "Mg6Rh5Ag", "space_group": "Cmmm", "property": "Bader charges", "method": {"name": "r²SCAN, with Bader's analysis of the density", "program": "our DFT code", "known_error": "In our tests on over 100 crystals, our DFT code's and VASP's mean charges of an element differed by 0.01 e in the median, and by about 0.3 e at most, in perchlorates, where our DFT code's match a calculation with all the electrons."}, "notes": ["Sites are numbered by element in the order of the structure's list, and are given only where an element's atoms differ by 0.05 e or more.", "A Bader charge is not an oxidation state: in a salt it's usually smaller, and in an alloy it also counts how the atoms share the space.", "Our own script averages the atoms' charges, and gives any maximum of the density on a bond between two like atoms of a non-metal or metalloid to those atoms.", "Electrons between the atoms, as in an electride, count as an atom's unless the density has a maximum there."], "values": {"mean_charges_e": {"Mg": 1.58, "Rh": -1.69, "Ag": -1.04}, "charges_of_unlike_sites_e": {"Rh1": -1.66, "Rh2": -1.73, "Rh3": -1.66}, "mean_basin_volumes_Å3": {"Mg": 5.3, "Rh": 25.4, "Ag": 23.2}}, "structure": {"cell": {"a": 4.393, "b": 13.183, "c": 6.273}, "sites": [["Mg", "4k", 0, 0, 0.2388], ["Mg", "8n", 0, 0.3287, 0.2447], ["Rh", "2b", 0.5, 0, 0], ["Rh", "4i", 0, 0.1649, 0], ["Rh", "4j", 0, 0.1632, 0.5], ["Ag", "2c", 0.5, 0, 0.5]], "relaxed_in": "r²SCAN", "starting_structure": "a calculated one from the Alexandria database"}, "ground_state": {"method": "r²SCAN", "program": "our DFT code", "energy_above_hull_meV_per_atom": 0, "magnetic_order": "none"}, "run_times": {"this_property": ["Our DFT code, r²SCAN single point with Bader charges (12 atoms, 480 k-points): 42 s on 4 vCPUs (AMD EPYC)."]}}